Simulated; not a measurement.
{"formula": "HgGeTe", "space_group": "P3m1", "property": "lattice thermal conductivity", "of": {"temperature_K": 600}, "method": {"name": "the phonons' Boltzmann equation with three-phonon, four-phonon and isotope scattering but none by electrons, and wave-like tunnelling between branches, on forces from r²SCAN+rVV10", "program": "The DFT code, phono3py 4.13 and FourPhonon 1.3, with our own scripts for the force constants", "known_error": "In our tests near 300 K, some in PBEsol, crystals that were too anharmonic for this method or had imaginary modes came out at 0.3 to 4 times the measured value."}, "notes": ["The crystal is taken as perfectly ordered, and any mixing of its elements on one kind of site, as in a solid solution, would usually lower the conductivity, and greatly if their masses differ widely.", "The supercells' electrons are smeared by 0.2 eV, which weakens any anomaly that comes from the Fermi surface.", "Wavevectors q are in the reciprocal axes of the conventional cell.", "The values leave out spin–orbit coupling."], "caution": "Some of these results are doubtful; see the notes after them.", "values": {"conductivity_W_per_m_K": null}, "structure": {"cell": {"a": 4.114, "c": 5.531}, "sites": [["Hg", "1a", 0, 0, 0], ["Ge", "1b", "1/3", "2/3", 0.316], ["Te", "1c", "2/3", "1/3", 0.5908]], "relaxed_in": "r²SCAN+rVV10", "starting_structure": "a calculated one from the Alexandria database"}, "ground_state": {"method": "r²SCAN+rVV10", "program": "dft", "energy_above_hull_meV_per_atom": 131, "magnetic_order": "none"}, "notes_on_the_results": {"notes": ["The conductivity isn't settled, since in displacements as large as thermal motion's at 600 K the cubic forces are 39.4% of the harmonic ones, and we trust force constants of the lattice at rest only up to 30%. The fitted force constants give no imaginary phonon.", "Its phonons' widths are on average 14.2% of their frequencies, where we trust this perturbation theory only up to 8%. The solution itself came to 0.54 W/(m K), as a mean over directions. That and the figures below may be far off, and count as no values. In our tests, crystals that were too anharmonic mostly came out at 0.4 to 0.9 times their measured conductivities, but CuI at 4 times. The force constants were fitted to the forces in 128 randomly displaced supercells, without the long-range forces of Born charges, which need a gap.", "By direction, the solution came to 0.59 W/(m K) in the plane of a and b, and 0.43 along c.", "In r²SCAN+rVV10 the crystal has no gap, or one of under 0.1 eV. Heat that electrons carry, which is most of a good metal's, is left out, and so is their scattering of phonons. In our test, InAs, InSb and black phosphorus, whose calculated gaps are under 0.1 eV, came within 13% of their measured conductivities. Cu, TiC and θ-TaN came within 15% of the lattice's part in published calculations that have that scattering, but W was 4 times as high. Al was about 2 to 3.5 times as high as published even without it. TiN, HfN, TaC and NbC, which were checked for their high values, were 4 to 9 times as high as published lattice parts.", "The heat capacity is 1.53 MJ/(m³ K). In displacements as large as classical thermal motion's, the cubic forces are 39% of the harmonic ones. The strongest bonds set that figure, which says little of a loosely held atom. Over all the modes, most of which carry little heat, the phonons' widths are on average 14.2% of their frequencies. Four-phonon collisions make 28% of the scattering of those that carry the heat.", "Half of the heat is carried by phonons below 31 cm⁻¹, and nine tenths below 127, in a spectrum that reaches 179. Half is carried by free paths of over 2.0 nm, in modes that hold 4.8% of the heat capacity. Half is carried by phonons that are faster than 1.3 km/s, and half by those that live longer than 1.9 ps. These medians follow whichever modes still carry the heat, so more scattering can raise them.", "By frequency, in steps of 20 cm⁻¹ from zero, the shares of the heat are 25, 42, 6, 7, 3, 3 and 9%, with 4% above 140. By branch, counted from the lowest at each wavevector, the first 6 carry 30, 26, 16, 4, 4 and 3%, and the other 3 together 16%.", "These are the 8 modes with the largest shares of the heat on this mesh of 5,415 wavevectors, each with its number of equivalent wavevectors, its frequency, speed and lifetime, and their joint share: branch 3 at q = (1/19, 0, 0), ×6, 13 cm⁻¹, 2.8 km/s, 8.7 ps, 1.9%; branch 2 at q = (1/19, 0, 0), ×6, 8 cm⁻¹, 1.8 km/s, 16 ps, 1.6%; branch 1 at q = (0, 1/19, 1/15), ×6, 6 cm⁻¹, 1.3 km/s, 34 ps, 1.2%; branch 2 at q = (1/19, 1/19, 1/15), ×12, 15 cm⁻¹, 2.2 km/s, 5.8 ps, 1.0%; branch 1 at q = (1/19, 1/19, 2/15), ×12, 13 cm⁻¹, 1.6 km/s, 11 ps, 1.0%; branch 1 at q = (1/19, 0, 1/15), ×6, 8 cm⁻¹, 1.8 km/s, 12 ps, 0.9%; branch 1 at q = (1/19, 0, 0), ×6, 6 cm⁻¹, 1.5 km/s, 13 ps, 0.9%; branch 3 at q = (1/19, 1/19, 1/15), ×12, 25 cm⁻¹, 2.7 km/s, 3.2 ps, 0.9%. The modes nearest Γ also stand for the longer waves that the mesh misses, so their shares, and those of the lowest frequencies, depend on the mesh. The four-phonon rates are sampled at random, so the lifetime and share of a mode that is scattered mostly that way can be far off.", "It would be 31% higher without four-phonon scattering, the same with one isotope of each element, and 1% lower by relaxation times, which treat every collision as resisting the flow. Tunnelling between modes gives 29% of it, or 0.16 W/(m K), which is left out of the shares of the heat above. Our own correction for the longest sound waves, which phono3py's mesh samples poorly, gives 3% of the conductivity. In grains of 100 nm, whose walls scatter every phonon, it is 0.52 W/(m K), or 96% as much. That includes 0.16 W/(m K) of tunnelling, which was calculated again with the walls' scattering added to the modes' widths. Of the heat in those grains, tunnelling aside, half is carried below 32 cm⁻¹ and nine tenths below 128, and the lowest three branches carry 71%. With tunnelling, the conductivity within such a grain is 0.57 W/(m K) along a, 0.57 along b and 0.42 along c. Tunnelling isn't calculated again for the mean values without four-phonon scattering and with one isotope of each element, but is held at 0.16 W/(m K).", "By the fitted force constants, the lowest optical mode at Γ is 64 cm⁻¹, moving the atoms mostly perpendicular to c, with 50% of its kinetic energy on Hg, 37% on Te and 14% on Ge; and the lowest mode of the waves that double the cell, at A, is 33 cm⁻¹, moving the atoms mostly perpendicular to c, with 51% of its kinetic energy on Hg, 29% on Te and 20% on Ge. Under 40 cm⁻¹ the fit can be off by tens of cm⁻¹, and can hide a weak instability. A mode can be low because its atoms are heavy, so these shares needn't show which atom is held most loosely.", "At 600 K its phonons are strongly damped. Heat then also shifts their frequencies, which is left out, and can change the value by a third or more.", "A separate calculation of its harmonic spectrum, by frozen waves, found no imaginary mode at its own wavevectors."]}, "run_times": {"this_property": ["Drawing of randomly displaced supercells: 1 s on 4 vCPUs (AMD EPYC).", "r²SCAN+rVV10 single point, 132 runs: from 9 s (18 atoms, 32 k-points) to 70 s (30 atoms, 72 k-points) on 16 vCPUs, summing to 56 min.", "phono3py and FourPhonon, phonon Boltzmann transport with three-phonon scattering and randomly sampled four-phonon processes, after a fit of force constants to given forces (3 atoms, 5,415 three-phonon q-points): 3.9 min on 16 vCPUs (AMD EPYC).", "Together these used 16 vCPU-hours."]}}